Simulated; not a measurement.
{"formula": "BaSrMnS3", "space_group": "Pnma", "property": "orbital make-up of the electronic states", "method": {"name": "r²SCAN+rVV10, with Löwdin's projections of the states", "program": "our DFT code", "known_error": "In our tests on 61 crystals, our DFT code and VASP agreed within 0.05 eV on a centre and 1 point on a share nine times in ten, but another choice of orbitals often changes a share by 10 to 60% of itself, and typically moves a centre by 0.1 eV, or by 0.3 for an early metal's d and 0.7 for a metal's p."}, "notes": ["Our DFT code projects the states on free atoms' orbitals, made orthogonal by Löwdin's method, and our own script averages over energy, so counts and shares are approximate.", "A shell's centre is the mean energy of the middle 80% of its filled states, over all its element's atoms, and its marks are the means around their 10% and 90% points. Its count includes its share of the bonds, so a formally empty shell has one too.", "Energies are from the valence-band top, and states are counted down to −12 eV, or −17 for Ba 5p and S 3p. A shell may have gaps between its marks, so its centre is a mean and needn't be a level. Weight in a distant band can pull a mark far out, and the centre too.", "The shares of the highest filled and the lowest empty state are means over any states that are degenerate with them. Those within 0.3 eV can differ, since a flatter band nearby can outweigh that state.", "The rest of the states lies in shells that aren't named, such as most elements' outer s, or in no orbital, as between the atoms. Most metals' empty p shells aren't projected on, so their neighbours' counts and shares take in part of that weight.", "The empty d shells of Ba and Sr are projected on for the shares, and not for the counts.", "The d shells of Ba and Sr are wide enough to take in part of the neighbours' states, so their weight in the filled states can be too high.", "These states are calculated without spin–orbit coupling, which would split Ba 5p.", "The remaining notes are on the crystal's structure and ground state.", "Without a U, the gap in r²SCAN+rVV10 of a compound with moments on an open d shell can be several times too narrow.", "r²SCAN+rVV10 can choose the wrong magnetic order, or give one to a crystal that really has none."], "structure": {"cell": {"a": 8.711, "b": 4.268, "c": 16.309}, "sites": [["Ba", "4c", 0.0788, 0.25, 0.208], ["Sr", "4c", 0.2482, 0.25, 0.9559], ["Mn", "4c", 0.1234, 0.25, 0.6298], ["S", "4c", 0.1847, 0.25, 0.7741], ["S", "4c", 0.3671, 0.25, 0.5629], ["S", "4c", 0.4999, 0.25, 0.0978]], "relaxed_in": "r²SCAN+rVV10", "starting_structure": "a calculated one from the Open Quantum Materials Database"}, "values": {"filled_shells": {"Ba 5p": {"electrons_per_atom": 6.0, "centre_eV": -11.97, "lower_mark_eV": -12.9, "upper_mark_eV": -10.8}, "Mn 3d": {"electrons_per_atom": 5.4, "centre_eV": -2.32, "lower_mark_eV": -3.5, "upper_mark_eV": -0.4}, "S 3p": {"electrons_per_atom": 5.3, "centre_eV": -1.99, "lower_mark_eV": -3.6, "upper_mark_eV": -0.6}}, "shares_within_0.3_eV_of_the_valence_band_top_percent": {"S 3p": 62, "Mn 3d": 29, "Sr 4d": 3, "Ba 5d": 2, "the rest": 4}, "shares_within_0.3_eV_of_the_conduction_band_bottom_percent": {"Ba 5d": 33, "Mn 3d": 27, "Sr 4d": 24, "S 3p": 4, "the rest": 11}, "shares_of_the_highest_filled_state_percent": {"S 3p": 69, "Mn 3d": 25, "Sr 4d": 2, "Ba 5d": 1, "the rest": 3}, "shares_of_the_lowest_empty_state_percent": {"Ba 5d": 48, "Sr 4d": 25, "Mn 3d": 15, "S 3p": 3, "the rest": 10}}, "ground_state": {"method": "r²SCAN+rVV10", "program": "our DFT code", "energy_above_hull_meV_per_atom": 29, "magnetic_order": "antiferromagnetic"}, "notes_on_the_results": {"notes": ["The highest energy at which Ba 5p holds most of the states is −11.76 eV, with no empty range between that and the next filled states."]}, "run_times": {"this_property": ["Our DFT code, r²SCAN+rVV10 single point with density of states, 2 runs (48 atoms, 3×3×3 k-mesh, 196-point k-mesh for the density of states, spin-polarised): 6.8 to 7.2 min each on 16 vCPUs (AMD EPYC).", "Of these, the runs added for the analysis of the shells (methods run: r²SCAN+rVV10) used 1.9 vCPU-hours.", "Of these, the runs added for the analysis of the band edges (methods run: r²SCAN+rVV10) used 1.8 vCPU-hours.", "A calculation may also rest on runs that weren't added for it."]}}